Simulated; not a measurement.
{"formula": "K2Ca3Si3O10", "space_group": "P-1", "property": "refractive index and optical absorption", "method": {"name": "r²SCAN by independent particles, moved to HSE06's gap, without excitons, local fields, phonons or spin–orbit coupling", "program": "dft", "known_error": "In our tests on 54 crystals with direct gaps over 1.2 eV, it missed the refractive index measured below the gap by 3% on average, while Abbe numbers were about a quarter too high, and absorption near the edge was often only half the measured."}, "notes": ["The remaining notes are on the crystal's structure and ground state.", "The gap in r²SCAN is typically 20 to 30% too narrow, by our tests."], "values": {"refractive_index_at_long_wavelengths": 1.64, "electronic_permittivity": 2.69, "refractive_index_at_589_nm": 1.65, "refractive_index_at_589_nm_by_polarisation": {"at 25° from b": 1.65, "at 26° from c": 1.65, "at 30° from a": 1.66}, "birefringence_at_long_wavelengths": 0.01, "birefringence_at_589_nm": 0.01, "abbe_number": 65, "onset_of_direct_absorption_at_1_per_μm_eV": 6.87, "onset_above_band_gap_eV": 1.01, "onset_of_direct_absorption_at_10_per_μm_eV": 7.81, "direct_absorption_at_589_nm_per_μm": 0, "efficiency_of_an_ideal_solar_cell_0.5_μm_thick_by_direct_absorption_percent": 0.0}, "structure": {"cell": {"a": 5.665, "b": 7.39, "c": 11.895, "alpha": 85.73, "beta": 80.53, "gamma": 88.41}, "sites": [["K", "2i", 0.1687, 0.4411, 0.3507], ["K", "2i", 0.2787, 0.5401, 0.875], ["Ca", "2i", 0.1726, 0.9713, 0.3609], ["Ca", "2i", 0.2093, 0.7447, 0.1251], ["Ca", "2i", 0.2696, 0.0039, 0.8427], ["Si", "2i", 0.2468, 0.2291, 0.0796], ["Si", "2i", 0.3406, 0.313, 0.6498], ["Si", "2i", 0.362, 0.7548, 0.59], ["O", "2i", 0.0812, 0.2386, 0.7043], ["O", "2i", 0.1068, 0.2164, 0.9697], ["O", "2i", 0.12, 0.8316, 0.5499], ["O", "2i", 0.1294, 0.07, 0.1751], ["O", "2i", 0.2123, 0.4333, 0.125], ["O", "2i", 0.3247, 0.537, 0.6356], ["O", "2i", 0.4198, 0.2457, 0.5208], ["O", "2i", 0.4647, 0.8537, 0.6862], ["O", "2i", 0.4641, 0.7504, 0.2693], ["O", "2i", 0.4666, 0.8113, 0.9604]], "relaxed_in": "r²SCAN", "starting_structure": "a measured one from the Crystallography Open Database"}, "ground_state": {"method": "r²SCAN", "program": "dft", "energy_above_hull_meV_per_atom": 0, "magnetic_order": "none"}, "notes_on_the_results": {"notes": ["Every transition is moved up by 1.03 eV, which makes the least direct gap 6.02 eV, as in HSE06. The band gap in HSE06 is 5.85 eV, and without phonons nothing is absorbed between the two.", "The transition across r²SCAN's least direct gap, at Γ, is weak: its Kane energy 2|p|²/m is 0.03 eV, as a mean over polarisations. The first transition at that point whose mean Kane energy is 1 eV or more lies 1.05 eV higher.", "Direct absorption that is under 1 per μm, but can still matter in a thick piece, begins at the least direct gap of 6.02 eV.", "Some polarisation reaches 1 per μm at 6.78 eV, and at 7.07 eV all of them do, a spread of 0.29 eV. The first polarisation lies at 26° from c and the last at 35° from a, 82° apart.", "Up to 13 eV, the mean ε₂, smoothed, has a peak of 3.3 at 10.9 eV.", "The onsets share the error of HSE06's gap. In our tests on crystals other than halides to which it gave 4 to 6 eV, HSE06 missed 14 measured band gaps by 0.4 eV on average, nearly always too narrow, and 28 edges of absorption by as much, either way."]}, "run_times": {"this_property": ["HSE06 single point with band energies (36 atoms, 12 k-points, bands at 4 k-points): 49 s on 16 vCPUs (AMD EPYC).", "r²SCAN single point with independent-particle optics, 2 runs (36 atoms, 36 k-points): 22 s (1 k-point for the optics, 97 empty bands) and 9.9 min (136 empty bands) on 16 vCPUs (AMD EPYC).", "Together these used 3.0 vCPU-hours."]}}